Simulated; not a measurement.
{"formula": "MnN", "space_group": "Fm-3m", "property": "optical response and colour of a metal", "method": {"name": "r²SCAN", "program": "dft", "known_error": "In our tests on 21 metals, its reflectance near 633 nm missed the measured one by 4 percentage points in the median, but by 19 to 28 in copper, TiN and AuAl₂, and in an earlier test by 38 in VN."}, "notes": ["The spectrum is that of independent particles, without local fields or spin–orbit coupling. The free electrons' damping isn't calculated, but taken as 0.1 eV. The transitions between bands are smeared by 0.1 eV, and their lifetimes, which would smooth peaks and dips, are left out.", "A reflectance is a flat surface's at normal incidence, and the colour is that of its mirror reflection in daylight. They and ε are means over polarisations. The film is free-standing and has that mean ε, and the sunlight is AM1.5G. The sphere is far smaller than the wavelength, and a value for a range is a mean over photon energy.", "These are the figures of the magnetic order that is given, and can change much with that order. The plasma energy and colour can be far off if the moments are false. Its magnetic order, with its orbitals, has less symmetry than the structure, and so adds to any difference between polarisations. Domains, or warmth, would average that part out.", "The lowest plasmon is taken as the first energy at which ε₁ rises through zero with an ε₂ under 2, or under 5 if that zero is sharp. The strongest peak of energy loss can lie far higher. Over 8 eV ε₁ often grazes zero, so the plasmon can be many eV wide, and another zero could have counted. Its energy hasn't been tested against measurement.", "The remaining notes are on the crystal's structure and ground state.", "r²SCAN can give a metal moments that are too large, or that the real one lacks, and can choose the wrong order.", "r²SCAN's large moments on Mn made several metals' volumes over 5% too large in our tests."], "caution": "The crystal's structure or ground state is in some doubt; see the notes after the results.", "structure": {"cell": {"a": 4.188}, "sites": [["Mn", "4a", 0, 0, 0], ["N", "4b", 0.5, 0.5, 0.5]], "relaxed_in": "r²SCAN", "starting_structure": "a calculated one from the Materials Project"}, "values": {"unscreened_plasma_energy_of_free_electrons_eV": 6.24, "lowest_plasmon_eV": 10.78, "interband_onset_eV": null, "reflectance_percent": {"450 nm": 40, "550 nm": 53, "633 nm": 63, "650 nm": 65}, "permittivity_at_633_nm": {"ε1": -8.0, "ε2": 10}, "interband_ε2": {"0.5 eV": 14, "0.75 eV": 16, "1 eV": 20, "1.25 eV": 19, "1.5 eV": 18, "2 eV": 9.1, "3 eV": 7.9, "5 eV": 6.8}, "plasmonic_quality_−ε1/ε2_at_633_nm": 0.79, "colour_CIELAB": {"L*": 78, "a*": 7, "b*": 14, "C*": 16}, "sunlight_absorbed_by_an_opaque_piece_percent": 38, "daylight_through_a_10_nm_film_percent": 45, "width_of_hyperbolic_range_eV": null, "absorption_of_a_small_sphere_in_water_um2_per_um3": {"400 to 700 nm": 28, "700 to 1350 nm": 6.0}, "mean_interband_ε2_from_800_to_2500_nm": 18}, "ground_state": {"method": "r²SCAN", "program": "dft", "energy_above_hull_meV_per_atom": 0, "magnetic_order": "antiferromagnetic"}, "notes_on_the_results": {"notes": ["The free electrons' plasma energy is 6.24 eV (6.3 along a, 6.3 along b and 6.1 along c). The mean ε₁ first rises through zero at 2.56 eV, but with an ε₂ of 8.3 that is too damped to count as a plasmon. The lowest zero that is sharp, or has little loss, is the plasmon at 10.78 eV.", "Up to 8 eV, the mean ε₂ of the transitions between bands has local peaks of 19 at 1.1 eV, 8.8 at 2.7 eV, 7.8 at 4.5 eV and 5.5 at 7.0 eV. It is already over 1 at 0.3 eV, the lowest energy that is looked at, so no onset is given. A clear window, in which it stays under 1 just above the plasmon, is looked for only where the plasmon lies under 5 eV.", "At 633 nm, depending on the polarisation, the reflectance runs from 60 to 70%, a contrast of 10 points.", "Between 0.5 and 5 eV, a small sphere of it in water absorbs with its most prominent peak at 3.78 eV, where its cross-section for each volume is 47 μm² per μm³ and ε is −0.54 + 5.5i for the polarisation that absorbs most. By 5 eV that cross-section has risen further, to 57. The sphere's plasmon needs ε₁ near −3.5 and a small ε₂.", "From 2.67 eV to 3.90 eV, ε₁ is negative for one polarisation and positive for another, and that is the widest of several such stretches. But to count as hyperbolic it has to be larger in size than ε₂ in both, and no such range is 0.05 eV wide. Within that stretch it comes nearest at 3.40 eV, where ε is −1.6 + 7.4i at 3° from a and 2.6 + 6.5i along c.", "The order of its spins splits polarisations that the structure makes alike, so its contrast between polarisations and any hyperbolic range may owe something to that order, and aren't given as values.", "The remaining notes are on the crystal's structure and ground state.", "In its magnetic order, a distortion strains the crystal by up to 1.0%, which is averaged out in the structure that is given."]}, "run_times": {"this_property": ["r²SCAN single point with independent-particle optics (4 atoms, 5,324 k-points, 24 empty bands, spin-polarised): 24 min on 4 vCPUs (Intel Xeon)."]}}